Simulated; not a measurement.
{"formula": "VTe3", "space_group": "Cmcm", "property": "magnetic ordering temperature, exchange couplings and magnons", "method": {"name": "r²SCAN linear response, with a classical Monte Carlo", "program": "The DFT code and UppASD 6.0.2"}, "notes": ["The spins are turned slightly, with all the electrons free to relax, and the energy is mapped on E = −Σ J e·e over pairs of unit vectors, so a positive J favours parallel spins.", "The model leaves out anisotropy, which can hold a collinear order against a small gain.", "The Curie–Weiss temperature is much rougher than an ordering temperature, and can have the wrong sign where couplings compete.", "A coupling's neighbours are the number of such pairs that an atom of its first site has, on average.", "An element's sites are numbered as they come in the structure.", "The values leave out spin–orbit coupling.", "The remaining notes are on the crystal's structure and ground state.", "r²SCAN+rVV10 can give a metal moments that are too large, or that the real one lacks, and can choose the wrong order."], "caution": "Some of these results are doubtful; see the notes after them.", "structure": {"cell": {"a": 3.548, "b": 13.513, "c": 8.417}, "sites": [["V", "4c", 0, 0.2377, 0.25], ["Te", "4c", 0, 0.5885, 0.25], ["Te", "8f", 0, 0.1486, 0.5643]], "relaxed_in": "r²SCAN+rVV10", "starting_structure": "a calculated one from the Alexandria database"}, "values": {"neel_temperature_K": null, "mean_field_temperature_K": null, "curie_weiss_temperature_K": -8.5, "model_keeps_the_order": false, "magnon_bandwidth_meV": null, "mean_spins_with_what_they_induce_μB": {"V": 0.7}, "chief_couplings": [{"pair": "V–V", "distance_Å": 3.55, "neighbours": 2, "spins": "parallel", "J_meV": 9.0}, {"pair": "V–V", "distance_Å": 4.58, "neighbours": 2, "spins": "opposed", "J_meV": -1.7}, {"pair": "V–V", "distance_Å": 4.58, "neighbours": 2, "spins": "parallel", "J_meV": 0.8}, {"pair": "V–V", "distance_Å": 6.79, "neighbours": 2, "spins": "parallel", "J_meV": 1.0}, {"pair": "V–V", "distance_Å": 6.79, "neighbours": 2, "spins": "opposed", "J_meV": -0.9}, {"pair": "V–V", "distance_Å": 7.1, "neighbours": 2, "spins": "parallel", "J_meV": 2.3}, {"pair": "V–V", "distance_Å": 8.42, "neighbours": 2, "spins": "opposed", "J_meV": -6.7}, {"pair": "V–V", "distance_Å": 9.13, "neighbours": 4, "spins": "opposed", "J_meV": -3.0}, {"pair": "V–V", "distance_Å": 10.64, "neighbours": 2, "spins": "parallel", "J_meV": -1.6}, {"pair": "V–V", "distance_Å": 13.12, "neighbours": 2, "spins": "opposed", "J_meV": 0.9}, {"pair": "V–V", "distance_Å": 13.12, "neighbours": 2, "spins": "parallel", "J_meV": 0.4}, {"pair": "V–V", "distance_Å": 13.12, "neighbours": 4, "spins": "half opposed", "J_meV": -0.2}]}, "ground_state": {"method": "r²SCAN+rVV10", "program": "dft", "energy_above_hull_meV_per_atom": 162, "magnetic_order": "antiferromagnetic"}, "notes_on_the_results": {"notes": ["In this calculation it is a metal. The moments on Te1 (0.11 μB) and Te2 (0.14 μB) count as induced, and not as spins. Induced moments are by Hirshfeld's partitioning.", "All of one atom's couplings add up to: V +48.7 meV. In such a sum each counts as positive where it favours this order. The model fades them out between 12 and 24 Å, and each sum is of the faded ones, though the chief couplings are given whole. Pairs that the crystal's symmetry relates have different couplings in this order, which no Heisenberg model on a rigid lattice would give. One cause may be that the order strains the cell, so that the pairs' lengths differ from those listed by up to 0.02 Å. The couplings are therefore averaged for all but the magnons, and then add up to: V +39.5 meV. In the model, parallel spins lie 21 meV per spin above this order, with the structure held.", "Cooled in UppASD, the model ends in a spiral or canted state, 0.71 meV per spin below this order. That gain is 3.5% of the cooled state's energy. In that state the V–V pairs at 9.82 Å that are parallel in this order have a mean cosine of −0.15, and the V–V pairs at 13.12 Å that are parallel in this order have a mean cosine of −0.42.", "In a classical Monte Carlo (UppASD) the cooled state orders at 75 K, against 157 K in mean field. Since that state isn't the collinear order that was calculated, neither of its temperatures is given as a value. Couplings from small turns may not hold so far from the calculated order, so they suggest only that turning some spins would lower it. In one direction its order has next to no stiffness, since its layers or chains are hardly coupled or since couplings cancel, and a lone layer or chain of such spins never quite orders. So the Monte Carlo's figure is only an estimate: the temperature at which the order spreads across the finite sample that was simulated, or across one of its layers. Whether and where the real crystal orders would depend on its anisotropy and on quantum fluctuations, which are left out.", "The response is on a k-mesh of 300 points, with a smearing of 0.1 eV.", "A metal's distant couplings converge slowly. In our test on 142 metals of up to 16 atoms, by the force theorem, a k-mesh 1.5 times as fine, with the couplings faded out by 36 Å, changed the mean-field temperature by a median 1%. It changed those stiffnesses and magnon speeds that we would give as values by a median 3%, and one in ten by over 14%, and it reversed the order's stability against small turns in 9 of the metals.", "The remaining notes are on the crystal's structure and ground state.", "Another structure of this formula, one built by analogy with a form of CrTe₃, in space group P2_1/c, lies 105 meV per atom below the crystal.", "In its magnetic order, a distortion shifts atoms by up to 0.02 Å, which is averaged out in the structure that is given."]}, "run_times": {"this_property": ["r²SCAN single point (16 atoms, 48 k-points, spin-polarised, light settings): 14 s on 16 vCPUs (AMD EPYC).", "r²SCAN single point with exchange couplings (16 atoms, 300 k-points, spin-polarised): 10 min on 16 vCPUs (Intel Xeon).", "UppASD, classical Heisenberg Monte Carlo temperature scan with the model's ground state and spin waves (4 spins and 1,152 couplings per cell, supercells of some thousands of spins): 29 min on 2 vCPUs (AMD EPYC).", "Together these used 3.8 vCPU-hours."]}}